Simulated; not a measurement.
{"formula": "La5Pt2O12", "space_group": "C2/m", "property": "phonon spectrum", "method": {"name": "harmonic phonons by finite displacements in r²SCAN", "program": "The DFT code for the forces and phonopy 4.13 for the interpolation, with our own scripts for the force constants and sums", "known_error": "In our tests on crystals that r²SCAN makes magnetic metals, the highest optical frequency at Γ, without any longitudinal shift, was typically 4% from the measured one and at worst 19% (12 crystals), but it gave a stable ferromagnet (hcp Co) a large imaginary mode in two programs."}, "notes": ["The force constants are from frozen waves at 6 distinct wavevectors, on a superlattice that is at least 12 Å across.", "The electrons are smeared by 0.15 eV, which weakens any anomaly that comes from the Fermi surface.", "The sums over the modes are given whether or not the crystal survives to each temperature, and leave out anharmonicity, thermal expansion, the electrons' part and the spins' part.", "The k-points can move a metal's low modes far: in our tests a denser mesh raised one by half in one metal, and made a large imaginary one real in another.", "The spectrum is that of this magnetic state, and weak moments that the real metal lacks could hide an instability.", "An instability that the Fermi surface causes between the calculated wavevectors could be missed, as could a weak one to a uniform strain.", "The Debye temperature is that of a Debye spectrum with the same mean frequency, and can lie far from the usual one, which rests on the sound waves.", "The dispersion's lines are in the reciprocal axes of the conventional cell, and run from Γ up to the wave that doubles the primitive cell. A point with * is interpolated, which is least sure for the lowest branches, and can make a real mode imaginary.", "Wavevectors q are in the reciprocal axes of the conventional cell.", "The values leave out spin–orbit coupling.", "The remaining notes are on the crystal's structure and ground state.", "Without a U, r²SCAN can turn an insulating oxide or halide with moments into a metal.", "r²SCAN can give a metal moments that are too large, or that the real one lacks, and can choose the wrong order."], "caution": "Some of these results are doubtful; see the notes after them.", "values": {"has_imaginary_modes": false, "highest_frequency_cm-1": 639, "optical_frequencies_at_gamma_cm-1": [79, 88, 92, 107, 120, 120, 120, 126, 136, 144, 144, 152, 162, 166, 190, 200, 202, 228, 244, 253, 259, 262, 265, 275, 277, 281, 282, 282, 285, 297, 324, 328, 337, 343, 362, 382, 397, 412, 413, 432, 452, 484, 485, 505, 507, 512, 529, 532, 549, 553, 580, 587, 604, 638], "frequencies_at_zone_boundary_cm-1": {"q = (0, 0, 1/2)": [48, 50, 60, 67, 92, 94, 107, 115, 118, 120, 129, 138, 142, 144, 162, 171, 174, 183, 184, 190, 225, 244, 257, 257, 266, 266, 267, 268, 276, 278, 288, 320, 320, 327, 335, 337, 340, 349, 385, 388, 405, 407, 424, 476, 484, 488, 496, 508, 512, 521, 531, 548, 564, 566, 588, 618, 623], "q = (1, 0, 1/2)": [58, 71, 81, 83, 89, 94, 101, 107, 117, 125, 128, 133, 152, 155, 158, 158, 162, 165, 186, 192, 217, 251, 253, 257, 265, 268, 270, 272, 286, 288, 309, 314, 318, 320, 330, 332, 334, 371, 383, 391, 397, 424, 448, 461, 471, 485, 506, 509, 517, 526, 531, 533, 562, 581, 590, 601, 634], "q = (1, 0, 0)": [60, 61, 62, 71, 88, 94, 112, 113, 121, 123, 126, 128, 141, 142, 148, 154, 165, 181, 201, 214, 220, 243, 253, 259, 266, 273, 274, 279, 281, 291, 294, 301, 308, 309, 320, 331, 353, 369, 386, 397, 406, 411, 429, 465, 482, 485, 492, 509, 517, 532, 533, 538, 567, 572, 589, 606, 639], "q = (1/2, 1/2, 1/2)": [71, 81, 89, 91, 93, 94, 105, 106, 116, 118, 127, 139, 141, 149, 158, 167, 172, 177, 183, 189, 191, 235, 252, 269, 269, 275, 277, 293, 299, 301, 312, 323, 325, 333, 337, 342, 347, 359, 379, 387, 409, 414, 419, 465, 470, 488, 499, 508, 519, 528, 537, 544, 554, 563, 588, 600, 604], "q = (1/2, 1/2, 0)": [74, 76, 79, 82, 83, 94, 102, 105, 106, 113, 125, 130, 149, 151, 153, 161, 172, 186, 188, 196, 196, 234, 247, 254, 269, 272, 284, 296, 301, 304, 316, 325, 326, 334, 335, 343, 351, 359, 372, 390, 407, 423, 428, 460, 472, 475, 493, 495, 509, 519, 532, 538, 546, 589, 602, 606, 607]}, "dispersion_cm-1": {"(ζ, 0, 0)": {"ζ = 0": [0, 0, 0, 79, 88, 92, 107, 120, 120, 120, 125, 136, 144, 144, 152, 162, 166, 189, 200, 202, 228, 244, 253, 259, 262, 265, 275, 277, 281, 282, 283, 285, 297, 324, 328, 337, 343, 362, 382, 397, 412, 413, 432, 452, 484, 485, 505, 507, 512, 529, 532, 549, 553, 580, 587, 604, 638], "ζ = 1/2*": [32, 35, 74, 77, 81, 98, 105, 109, 116, 124, 128, 131, 137, 145, 158, 160, 162, 186, 202, 209, 218, 247, 252, 259, 265, 268, 274, 277, 283, 284, 285, 293, 309, 321, 327, 332, 346, 363, 387, 396, 397, 419, 436, 453, 484, 485, 498, 509, 513, 532, 535, 542, 560, 577, 588, 605, 637], "ζ = 1": [60, 61, 62, 71, 88, 94, 112, 113, 121, 123, 126, 128, 141, 142, 148, 154, 165, 181, 201, 214, 220, 243, 253, 259, 266, 273, 274, 279, 281, 291, 294, 301, 308, 309, 320, 331, 353, 369, 386, 397, 406, 411, 429, 465, 482, 485, 492, 509, 517, 532, 533, 538, 567, 572, 589, 606, 639]}, "(0, ζ, 0)": {"ζ = 0": [0, 0, 0, 79, 88, 92, 107, 120, 120, 120, 125, 136, 144, 144, 152, 162, 166, 189, 200, 202, 228, 244, 253, 259, 262, 265, 275, 277, 281, 282, 283, 285, 297, 324, 328, 337, 343, 362, 382, 397, 412, 413, 432, 452, 484, 485, 505, 507, 512, 529, 532, 549, 553, 580, 587, 604, 638], "ζ = 1/2*": [70, 72, 78, 86, 86, 88, 99, 104, 112, 124, 128, 129, 129, 152, 158, 159, 178, 185, 188, 192, 199, 233, 252, 254, 271, 281, 284, 288, 299, 303, 310, 319, 331, 334, 337, 341, 350, 370, 373, 379, 408, 425, 428, 463, 470, 475, 493, 495, 509, 521, 528, 540, 545, 593, 598, 605, 610], "ζ = 1": [60, 61, 62, 71, 88, 94, 112, 113, 121, 123, 126, 128, 141, 142, 148, 154, 165, 181, 201, 214, 220, 243, 253, 259, 266, 273, 274, 279, 281, 291, 294, 301, 308, 309, 320, 331, 353, 369, 386, 397, 406, 411, 429, 465, 482, 485, 492, 509, 517, 532, 533, 538, 567, 572, 589, 606, 639]}, "(0, 0, ζ)": {"ζ = 0": [0, 0, 0, 79, 88, 92, 107, 120, 120, 120, 125, 136, 144, 144, 152, 162, 166, 189, 200, 202, 228, 244, 253, 259, 262, 265, 275, 277, 281, 282, 283, 285, 297, 324, 328, 337, 343, 362, 382, 397, 412, 413, 432, 452, 484, 485, 505, 507, 512, 529, 532, 549, 553, 580, 587, 604, 638], "ζ = 1/4*": [27, 29, 55, 73, 82, 97, 111, 115, 116, 118, 130, 141, 142, 143, 158, 168, 168, 181, 196, 197, 226, 244, 252, 263, 264, 264, 270, 275, 275, 277, 288, 302, 310, 321, 332, 337, 341, 358, 383, 396, 403, 413, 427, 465, 485, 486, 501, 507, 512, 525, 531, 549, 556, 576, 587, 609, 632], "ζ = 1/2": [48, 50, 60, 67, 92, 94, 107, 115, 118, 120, 129, 138, 142, 144, 162, 171, 174, 183, 184, 190, 225, 244, 257, 257, 266, 266, 267, 268, 276, 278, 288, 320, 320, 327, 335, 337, 340, 349, 385, 388, 405, 407, 424, 476, 484, 488, 496, 508, 512, 521, 531, 548, 564, 566, 588, 618, 623]}}, "density_of_states": {"bin_width_cm-1": 40, "percent_of_modes": [0, 4, 12, 10, 8, 3, 10, 10, 8, 5, 5, 3, 7, 6, 4, 3]}, "mean_frequency_cm-1": 304, "mean_frequency_by_element_cm-1": {"La": 136, "Pt": 198, "O": 391}, "debye_temperature_of_the_mean_frequency_K": 583, "widest_gap_cm-1": 0, "zero_point_energy_meV_per_atom": 56.5, "vibrational_free_energy_meV_per_atom": {"50 K": 56, "100 K": 54, "200 K": 43, "298 K": 24, "600 K": -73, "1000 K": -258}, "vibrational_entropy_J_per_K_mol_atoms": {"50 K": 1.7, "100 K": 6.0, "200 K": 15.0, "298 K": 22.5, "600 K": 38.1, "1000 K": 50.4}, "isochoric_heat_capacity_J_per_K_mol_atoms": {"50 K": 3.7, "100 K": 9.2, "200 K": 16.8, "298 K": 20.4, "600 K": 23.6, "1000 K": 24.4}, "isochoric_specific_heat_at_298_K_J_per_g_K": 0.303, "mean_on_site_force_constant_N_per_m": {"La": 180, "Pt": 678, "O": 160}, "rms_displacement_along_one_axis_at_298_K_Å": {"La": 0.07, "Pt": 0.058, "O": 0.083}, "rms_displacement_along_one_axis_at_0_K_Å": {"La": 0.032, "Pt": 0.026, "O": 0.056}, "rms_displacement_by_axis_at_298_K_Å": {"La": {"a": 0.068, "b": 0.069, "c": 0.072}, "Pt": {"a": 0.058, "b": 0.053, "c": 0.063}, "O": {"a": 0.083, "b": 0.079, "c": 0.086}}}, "structure": {"cell": {"a": 13.006, "b": 6.159, "c": 7.675, "beta": 107.09}, "sites": [["La", "2a", 0, 0, 0], ["La", "4i", 0.3049, 0, 0.1425], ["La", "4i", 0.3043, 0, 0.6627], ["Pt", "4h", 0, 0.2467, 0.5], ["O", "4i", 0.0001, 0, 0.3329], ["O", "4i", 0.4992, 0, 0.6687], ["O", "8j", 0.153, 0.2472, 0.0763], ["O", "8j", 0.1606, 0.2602, 0.5805]], "relaxed_in": "r²SCAN", "starting_structure": "a calculated one from the Alexandria database"}, "ground_state": {"method": "r²SCAN", "program": "dft", "energy_above_hull_meV_per_atom": 0, "magnetic_order": "ferromagnetic", "kind_of_order_is_decided_in_this_method": false}, "notes_on_the_results": {"notes": ["The zone's boundary is listed only where a wave doubles the cell. The softest mode there has 62% of its kinetic energy on Pt, 21% on La and 17% on O, and moves the atoms mostly along b.", "The spectrum has no gap wider than 6 cm⁻¹.", "It's calculated as a metal, without LO–TO splitting, so if the real crystal has a gap, the top of each band of modes may be too low.", "The forces are those of its calculated ferromagnetic order at 0 K.", "The remaining notes are on the crystal's structure and ground state.", "The magnetic order is undecided, since the lowest states are too close to rank with confidence.", "Spin–orbit coupling takes the ground state's density of states at the Fermi level from 0.30 to 0.42 per eV per atom."]}, "run_times": {"this_property": ["r²SCAN single point, 150 runs (spin-polarised): from 57 s (19 atoms, 192 k-points) to 2.8 min (38 atoms, 96 k-points) on 16 vCPUs (AMD EPYC), summing to 4.7 h.", "phonopy, phonon spectrum and thermal properties from given force constants (19 atoms): 4 s on 4 vCPUs (Intel Xeon).", "phonopy, phonon density of states from given force constants (19 atoms): 2 s on 4 vCPUs (Intel Xeon).", "phonopy, phonon dispersion from given force constants (19 atoms): 2 s on 4 vCPUs (Intel Xeon).", "Together these used 75 vCPU-hours."]}}